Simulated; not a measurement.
{"formula": "MgPd2Cu", "space_group": "P4/mmm", "property": "relaxed structure and formation energy", "method": {"name": "r²SCAN", "program": "dft", "known_error": "On alloys and other crystals with few anions or none in our tests, it missed measured formation enthalpies by 0.05 eV per atom and volumes by 1.5% on average. Its competing phases and elements may have used any of our builds. Put on one zero, their energies agreed within 0.13 meV per atom in nine of ten, but about one magnetic run in fifty ended in another state."}, "notes": ["A learned potential took the relaxation's first steps, and DFT finished it. No distortion of lower symmetry was looked for, except any that an order of spins or orbitals brings, so the crystal may be unstable against one.", "The hull is built from a list of measured and predicted phases of these elements, in the same method. Most of those were relaxed by a learned potential and then loosely by DFT, which in a few left the potential's cell as it was.", "In our tests the cohesive energies of 22 transition metals missed by 0.4 eV per atom on average, and a compound carries its elements' errors in proportion.", "The states at the Fermi level are averaged over about 0.1 eV.", "The formation energy is relative to hcp Mg, fcc Pd (ferromagnetic in r²SCAN, unlike the real metal; the moments lower that metal by about 10 meV per Pd atom) and fcc Cu."], "values": {"formation_energy_eV_per_atom": -0.472, "energy_above_hull_meV_per_atom": 6, "cohesive_energy_eV_per_atom": 3.92, "band_gap_eV": 0.0, "states_at_fermi_level_per_eV_per_atom": 0.22, "unenhanced_sommerfeld_coefficient_mJ_per_K2_per_mol_of_atoms": 0.51, "density_g_per_cm3": 8.79, "volume_Å3_per_atom": 14.19, "magnetic_order": "none", "dimensions_of_bonding": 3, "is_polar": false, "nearest_neighbours_Å": {"Mg–Pd": 2.64, "Pd–Cu": 2.64}, "neighbours": {"Mg": "8 Pd at 2.64 Å and 4 Cu at 3.01 Å", "Pd": "4 Mg at 2.64 Å, 4 Cu at 2.64 Å and 4 Pd at 3.01 Å", "Cu": "8 Pd at 2.64 Å and 4 Mg at 3.01 Å"}, "shortest_distances_of_other_pairs_Å": {"Mg–Mg": 3.13, "Cu–Cu": 3.13}, "lowest_mixture_of_other_formulas": [{"formula": "Mg2Pd3Cu", "space_group": "P-3m1", "share_of_atoms": 0.5, "formation_energy_eV_per_atom": -0.56, "structure_is_from": "Alexandria"}, {"formula": "MgPd3Cu2", "space_group": "P-3m1", "share_of_atoms": 0.5, "formation_energy_eV_per_atom": -0.376, "structure_is_from": "OQMD"}], "energy_above_that_mixture_meV_per_atom": -3}, "structure": {"cell": {"a": 4.26, "c": 3.128}, "sites": [["Mg", "1a", 0, 0, 0], ["Pd", "2e", 0, 0.5, 0.5], ["Cu", "1c", 0.5, 0.5, 0]], "relaxed_in": "r²SCAN", "before_relaxation": {"source": "a calculated one from the Open Quantum Materials Database", "space_group": "P4/mmm", "cell": {"a": 4.173, "c": 3.392}, "sites": [["Mg", "1a", 0, 0, 0], ["Pd", "2e", 0, 0.5, 0.5], ["Cu", "1c", 0.5, 0.5, 0]]}}, "notes_on_the_results": {"notes": ["The crystal lies 6 meV per atom above another structure of this formula, one built by analogy with a form of MgPd₂Au, in space group Fm-3m. That structure has a formation energy of −0.477 eV per atom and 14.2 Å³ per atom, and is listed with 4 atoms in its primitive cell. On its own mesh of k-points, that structure's gap is zero in r²SCAN.", "No lower state came from starting with parallel spins."]}, "run_times": {"relaxation_and_ground_state": ["The learned potential PET-MAD, first guess at the structure, which DFT may not use (4 atoms): 15 s on 4 vCPUs (AMD EPYC).", "r²SCAN single point, 4 runs (4 atoms): from 4 s (144 k-points, spin-polarised) to 8 s (588 k-points, spin-polarised, light settings) on 4 vCPUs (Intel Xeon), summing to 24 s.", "r²SCAN relaxation, 2 runs (4 atoms, 8 steps): 14 s (686 k-points) and 15 s (648 k-points) on 4 vCPUs (Intel Xeon).", "r²SCAN relaxation (4 atoms, 3,388 k-points, 9 steps): 20 s on 16 vCPUs (Intel Xeon).", "r²SCAN single point with band energies (4 atoms, 784 k-points, bands at 333 k-points): 13 s on 4 vCPUs (Intel Xeon).", "Together these used 11 vCPU-minutes."]}}